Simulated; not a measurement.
{"formula": "Na3Sc2AlSe6", "space_group": "C2/m", "property": "effective masses", "method": {"name": "r²SCAN without spin–orbit coupling or phonons, as the bare bands' conductivity masses, averaged over each edge's carriers at 300 K", "program": "The DFT code and BoltzTraP2 26.3.1", "known_error": "In our tests against HSE06 with spin–orbit coupling, r²SCAN's mean masses were 8% off for the electrons of 12 semiconductors and 13% off for the holes of nine, which were mostly too light."}, "notes": ["A carrier's mass is the harmonic mean over directions.", "The distance to the next band is the least at one k-point, among the states within 0.1 eV of the edge.", "Coordinates of k are in the reciprocal axes of the conventional cell.", "The remaining notes are on the crystal's structure and ground state.", "The gap in r²SCAN is typically 20 to 30% too narrow, by our tests."], "values": {"electron_mass_mₑ": 0.66, "electron_masses_by_direction_mₑ": {"along a": 0.45, "along b": 0.46, "normal to the ab plane": 7.1}, "electron_density_of_states_mass_mₑ": 1.6, "effective_density_of_conduction_states_at_300_K_per_cm3": 5e+19, "conduction_bottom_at": "near k = (0.33, 1, −0.42)", "distance_to_the_next_conduction_band_eV": 0.51, "hole_mass_mₑ": 0.76, "hole_masses_by_direction_mₑ": {"along a": 0.52, "along b": 0.53, "normal to the ab plane": 5.9}, "hole_density_of_states_mass_mₑ": 1.7, "effective_density_of_valence_states_at_300_K_per_cm3": 5.4e+19, "valence_top_at": "Γ", "distance_to_the_next_valence_band_eV": 0.0}, "structure": {"cell": {"a": 6.718, "b": 11.64, "c": 7.227, "beta": 108.09}, "sites": [["Na", "2a", 0, 0, 0], ["Na", "4g", 0, 0.3306, 0], ["Sc", "4h", 0, 0.1663, 0.5], ["Al", "2d", 0, 0.5, 0.5], ["Se", "4i", 0.2521, 0, 0.7138], ["Se", "8j", 0.2314, 0.3399, 0.7143]], "relaxed_in": "r²SCAN", "starting_structure": "a calculated one from the Alexandria database"}, "ground_state": {"method": "r²SCAN", "program": "dft", "energy_above_hull_meV_per_atom": 36, "magnetic_order": "none"}, "notes_on_the_results": {"notes": ["Two bands meet at the valence top, to within 5 meV."]}, "run_times": {"this_property": ["r²SCAN single point with band energies, 6 runs (12 atoms, 36 k-points): from 4 s (bands at 64 k-points) to 29 s (bands at 320 k-points) on 16 vCPUs, summing to 82 s.", "r²SCAN single point with band energies (12 atoms, 36 k-points, bands at 1 k-point): 12 s on 4 vCPUs (Intel Xeon).", "BoltzTraP2, band interpolation and Boltzmann transport (12 atoms, 4 bands, 689 irreducible k-points): 27 s on 4 vCPUs (AMD EPYC).", "Together these used 24 vCPU-minutes."]}}